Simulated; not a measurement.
{"formula": "MgI2", "space_group": "P-3m1", "property": "large polarons", "method": {"name": "r²SCAN+rVV10, by Fröhlich's model and Feynman's solution of it, from the band masses, the Born charges and the vibrations at Γ, with the response to a field in r²SCAN", "program": "dft", "known_error": "In our tests on six simple semiconductors and halides, the electrons' coupling lay within 20% of the value that follows from measurements in five (listed by Devreese, arXiv:cond-mat/0004497) and was half of it in CuCl (whose measured phonon we took from memory), and holes, edges of d or f bands and compounds of Pb, Bi or Po weren't tested."}, "notes": ["Spin–orbit coupling is left out. Where an edge is made of the levels of I, other than s levels, it can change that carrier's mass severalfold, and the other values change with the mass.", "Masses are in electron masses, at the polar phonons' energy from each band edge, and α is the Fröhlich coupling. The model leaves out short-range forces, which can trap a carrier whatever its α.", "Here k is in the reciprocal vectors of the cell that is given.", "The remaining notes are on the crystal's structure and ground state.", "The gap of a halide in r²SCAN+rVV10 is typically 25 to 35% too narrow, by our tests.", "With spin–orbit coupling a gap in r²SCAN+rVV10 is usually too narrow, so it needn't be nearer the real one than the gap without."], "values": {"electron_frohlich_coupling": 1.62, "electron_polaron_binding_meV": 51, "electron_polaron_mass_m_e": 0.7, "hole_frohlich_coupling": 2.75, "hole_polaron_binding_meV": 88, "hole_polaron_mass_m_e": 2.0, "mean_longitudinal_polar_phonon_meV": 31}, "structure": {"cell": {"a": 4.154, "c": 6.881}, "sites": [["Mg", "1a", 0, 0, 0], ["I", "2d", "1/3", "2/3", 0.2425]], "relaxed_in": "r²SCAN+rVV10", "starting_structure": "a measured one from the Crystallography Open Database"}, "ground_state": {"method": "r²SCAN+rVV10", "program": "dft", "energy_above_hull_meV_per_atom": 0, "magnetic_order": "none"}, "notes_on_the_results": {"notes": ["ε∞ is 3.97 and ε₀ is 7.14, and 1/ε∞ − 1/ε₀, as a mean over directions, is 0.108. The longitudinal polar modes that screen most lie between 26 and 35 meV.", "Electrons, at a point near k = (0, 0.47, 0.33): the conductivity mass is 0.49, and α uses ⟨√m⟩² = 0.53. Summed over the polar modes, α is 1.62, and with a mean phonon of 31 meV the length √(ħ/2mω) is 15.3 Å. The polaron is bound by 50.5 meV, and its mass is 0.70. With the band's anisotropy, the coupling adds to the polaron's mass, to first order, as α = 1.89 would in a round band. By direction and band, the masses run from about 0.27 to 1.1 or more, so one mass stands for them only roughly.", "Holes, at Γ: the conductivity mass is 0.91, and α uses ⟨√m⟩² = 1.3. Summed over the polar modes, α is 2.75, and with a mean phonon of 31 meV the length √(ħ/2mω) is 9.7 Å. The polaron is bound by 87.7 meV, and its mass is 2.0. With the band's anisotropy, the coupling adds to the polaron's mass, to first order, as α = 3.96 would in a round band. By direction and band, the masses run from about 0.24 to 3.9 or more, so one mass stands for them only roughly. The band is no ellipsoid, and by a rough estimate its warping could change the polaron's mass by a tenth to a fifth.", "Each band within 0.12 eV of an edge is calculated out to 0.4 Å⁻¹ from it, and interpolated smoothly between the calculated directions. The conductivity mass is from the carriers' mean squared speed in those bands, by Boltzmann's weights. Their kT is set to two fifths of the phonons' energy, so that a parabolic band's current would be carried at that energy.", "For the coupling and the range of masses, a band is taken as a parabola in each direction, which understates α and the polaron's mass where it flattens further out. Where it doesn't reach the phonons' energy, the parabola is fitted where it comes nearest to that, and is rough. In the coupling, a split-off band counts by its Boltzmann factor at 300 K, or is left out if it's over 0.04 eV away and flat in some direction. A polaron's mass is the conductivity mass times the factor that Feynman's whole solution gives for the ellipsoid that best fits its band."]}, "run_times": {"this_property": ["r²SCAN+rVV10 finite-difference Γ-point phonons with their ground state (3 atoms, 144 k-points): 15 s on 4 vCPUs (AMD EPYC).", "r²SCAN DFPT permittivity and Born charges with their ground state (3 atoms, 144 k-points, further k-points of its own for the field's response): 12 s on 4 vCPUs (AMD EPYC).", "r²SCAN+rVV10 single point with band energies, 3 runs (3 atoms, 144 k-points): from 5 s (bands at 1 k-point) to 7 s (bands at 197 k-points) on 4 vCPUs (AMD EPYC), summing to 18 s.", "Together these used 3.0 vCPU-minutes."]}}